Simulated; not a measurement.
{"formula": "Lu", "space_group": "P6_3/mmc", "property": "electric field gradients and quadrupole couplings", "method": {"name": "r²SCAN", "program": "dft", "known_error": "In our tests on 74 crystals, none a known magnet or with a U, 83 quadrupole couplings lay typically 10% from the measured ones, but small ones can be far off, and in four salts with nearly degenerate d orbitals Fe's Mössbauer splittings were mostly 1.6 to 3 times too large."}, "notes": ["The gradients are for atoms at rest. Vzz is the tensor's principal value of largest size. A coupling is the size of eQVzz/h, for the isotope's tabulated quadrupole moment Q (Stone, IAEA, INDC(NDS)-0833, 2021).", "Spin–orbit coupling is left out, which can move the gradients at and beside Lu. In our tests it moved some heavy elements' by next to nothing, and Bi's in Bi₂Se₃ by over half.", "The gradients are those of the magnetic state, whose order, uneven filling of the orbitals or slight distortion can give a site a gradient or an asymmetry that the structure's symmetry forbids. Where it makes a site's atoms differ, the largest is given. An NQR line leaves out the hyperfine field of that order, which would split it.", "The remaining notes are on the crystal's structure and ground state.", "r²SCAN can give a metal moments that are too large, or that the real one lacks, and can choose the wrong order."], "structure": {"cell": {"a": 3.475, "c": 5.603}, "sites": [["Lu", "2c", "1/3", "2/3", 0.25]], "relaxed_in": "r²SCAN", "starting_structure": "a measured one from the Crystallography Open Database"}, "values": {"sites": {"Lu": {"Vzz_1e21_V_per_m2": 1.08, "asymmetry": 0.0, "Vzz_axis": "along c", "isotope": "175Lu", "quadrupole_coupling_size_MHz": 90.8, "highest_NQR_line_MHz": 19.5}}}, "ground_state": {"method": "r²SCAN", "program": "dft", "energy_above_hull_meV_per_atom": 0, "magnetic_order": "ferromagnetic"}, "run_times": {"this_property": ["r²SCAN single point with electric field gradients (2 atoms, 20,480 k-points, spin-polarised): 60 s on 16 vCPUs (AMD EPYC).", "r²SCAN single point with electric field gradients (2 atoms, 8,640 k-points, spin-polarised): 96 s on 4 vCPUs (AMD EPYC).", "Together these used 22 vCPU-minutes."]}}